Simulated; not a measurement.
{"formula": "GaSe", "space_group": "R-3m", "property": "dielectric response", "method": {"name": "r²SCAN perturbation theory for the field, and r²SCAN+rVV10 finite displacements for the vibrations, at 0 K", "program": "dft", "known_error": "In our tests against measurements, in r²SCAN, electronic permittivities of main-group and closed-shell compounds were typically 4% too high (65 crystals), and static ones under 20 were 4% off (85, mostly measured at room temperature)."}, "notes": ["In our tests on crystals that have gaps under 1.5 eV and no Pb or Bi, the electronic permittivity was up to 40% off.", "The indices and the reflectance, at normal incidence, hold well below the gap and above the vibrations, and the polarisability is by Clausius and Mossotti's relation. A single permittivity is a mean over directions, and the single index and the reflectance follow from the mean electronic permittivity. The principal indices are listed lowest first, and the birefringence is their spread.", "Tensors have x along a and y in the plane of a and b, and a Born tensor is that of the atom at its site's listed position, with a row for each direction of the field.", "The listed frequencies are harmonic, at Γ and transverse, with each degenerate set given once. Stability away from Γ wasn't calculated.", "The remaining notes are on the crystal's structure and ground state.", "The gap in r²SCAN+rVV10 is typically 20 to 30% too narrow, by our tests."], "caution": "Some of these results are doubtful; see the notes after them.", "structure": {"cell": {"a": 3.765, "c": 24.049}, "sites": [["Ga", "6c", 0, 0, 0.0504], ["Se", "6c", 0, 0, 0.235]], "relaxed_in": "r²SCAN+rVV10", "starting_structure": "a calculated one from the Alexandria database"}, "values": {"static_permittivity": 9.05, "electronic_permittivity": 6.84, "ionic_permittivity": 2.21, "refractive_index": 2.61, "principal_refractive_indices": [2.408, 2.712, 2.712], "birefringence": 0.304, "reflectance_below_the_gap": 0.2, "electronic_polarisability_Å3_per_formula_unit": 7.76, "static_permittivity_tensor": [[10.5, 0, 0], [0, 10.5, 0], [0, 0, 6.16]], "electronic_permittivity_tensor": [[7.35, 0, 0], [0, 7.35, 0], [0, 0, 5.8]], "born_charges_e": [{"site": "Ga", "mean": 1.81, "tensor": [[2.28, 0, 0], [0, 2.28, 0], [0, 0, 0.87]]}, {"site": "Se", "mean": -1.81, "tensor": [[-2.28, 0, 0], [0, -2.28, 0], [0, 0, -0.87]]}], "infrared_active_frequencies_cm-1": [212, 238], "permittivity_that_each_adds": [2.09, 0.12], "other_optical_frequencies_cm-1": [60, 134, 206, 310], "highest_polar_longitudinal_frequency_cm-1": 253}, "measured": ["Measured on GaSe (phase not stated): electronic permittivity 6.55.", "Measured on GaSe (phase not stated): electronic permittivity 7.443 (high frequency).", "Measured on GaSe (R-3m): highest zone-centre phonon 308 cm⁻¹ (film, 75 nm, Raman).", "Measured on GaSe (phase not stated): refractive index 3 (at 514 nm).", "Measured on GaSe (phase not stated): refractive index 2.6 (mid-infrared).", "Measured on GaSe (P-6m2): size of the birefringence 0.34.", "Measured on GaSe (phase not stated): size of the birefringence 0.35 (single crystal, approximate).", "Measured on GaSe (phase not stated): size of the birefringence 0.376 (at 10600 nm).", "Measured on GaSe (phase not stated): static permittivity 9.8 (in the basal plane, IR measurements).", "Measured on GaSe (phase not stated): static permittivity 10.6 (in the basal plane).", "Measured on GaSe (ε, P-6m2): static permittivity 9.54 (in the basal plane, infrared reflectivity)."], "ground_state": {"method": "r²SCAN+rVV10", "program": "dft", "energy_above_hull_meV_per_atom": 0, "magnetic_order": "none"}, "notes_on_the_results": {"notes": ["The least direct gap is only 1.29 eV in r²SCAN+rVV10, whose gaps are usually too narrow, so the electronic permittivity and the figures that grow with it may be too large. In our tests r²SCAN's ε∞ was 7% above measurement in GaAs, but 29% in Cu₂O, whose band edge has d states.", "Of the 2.21 that the ions add to the mean permittivity, 2.09 comes from the vibration at 212 cm⁻¹ (kinetic energy 53% Ga and 47% Se). The polar vibrations' mean frequency, weighted by what each adds and taken over inverse squares, is 213 cm⁻¹.", "The lowest optical vibration's kinetic energy is 53% Se and 47% Ga, and the highest one's 85% Ga and 15% Se.", "The structure's symmetry forbids piezoelectricity."]}, "run_times": {"this_property": ["r²SCAN+rVV10 finite-difference Γ-point phonons with their ground state (4 atoms, 256 k-points): 11 s on 16 vCPUs (AMD EPYC).", "r²SCAN DFPT permittivity and Born charges with their ground state (4 atoms, 256 k-points, 1,372-point k-mesh for the density and further k-points of its own for the field's response): 2.1 min on 4 vCPUs (AMD EPYC).", "Together these used 11 vCPU-minutes."]}}